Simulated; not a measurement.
{"formula": "TiTaNb3", "space_group": "C2/m", "property": "Bader charges", "method": {"name": "r²SCAN, with Bader's analysis of the density", "program": "our DFT code", "known_error": "In our tests on over 100 crystals, our DFT code's and VASP's mean charges of an element differed by 0.01 e in the median, and by about 0.3 e at most, in perchlorates, where our DFT code's match a calculation with all the electrons."}, "notes": ["Sites are numbered by element in the order of the structure's list, and are given only where an element's atoms differ by 0.05 e or more.", "A Bader charge is not an oxidation state: in a salt it's usually smaller, and in an alloy it also counts how the atoms share the space.", "Our own script averages the atoms' charges, and gives any maximum of the density on a bond between two like atoms of a non-metal or metalloid to those atoms.", "Electrons between the atoms, as in an electride, count as an atom's unless the density has a maximum there.", "The values leave out spin–orbit coupling."], "values": {"mean_charges_e": {"Ti": 0.96, "Ta": -0.36, "Nb": -0.2}, "charges_of_unlike_sites_e": {"Nb1": -0.19, "Nb2": -0.14, "Nb3": -0.26}, "mean_basin_volumes_Å3": {"Ti": 12.1, "Ta": 20.2, "Nb": 19.0}}, "structure": {"cell": {"a": 13.954, "b": 4.613, "c": 5.768, "beta": 106.13}, "sites": [["Ti", "4i", 0.1018, 0, 0.1567], ["Ta", "4i", 0.3045, 0, 0.46], ["Nb", "4i", 0.0988, 0, 0.6509], ["Nb", "4i", 0.2953, 0, 0.9474], ["Nb", "4i", 0.493, 0, 0.2414]], "relaxed_in": "r²SCAN", "starting_structure": "a calculated one from the Alexandria database"}, "ground_state": {"method": "r²SCAN", "program": "our DFT code", "energy_above_hull_meV_per_atom": 19, "magnetic_order": "none"}, "run_times": {"this_property": ["Our DFT code, r²SCAN single point with Bader charges (10 atoms, 576 k-points): 22 s on 16 vCPUs (AMD EPYC)."]}}